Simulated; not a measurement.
{"material": "amorphous B₆₃Si₃₇ oxide", "family": "silicate glasses and oxynitrides", "design": {"base": "B", "second": "Si", "second_percent": 37, "third": null, "third_percent": 0, "fourth": null, "fourth_percent": 0, "nitrogen": 0}, "nominal_atomic_percent": {"B": 23.46, "O": 62.76, "Si": 13.78}, "method": "One cell of this glass, which learned potentials quenched from the melt and DFT then relaxed. One cell's values scatter about the glass's. Springs kept the hot anions from pairing. So fast a quench leaves more disorder than a real glass has, and the composition may really crystallise or unmix. VASP then calculated the cells in r²SCAN+rVV10 at one k-point, without spin. A cell counts as relaxed if no force is over 0.15 eV/Å. A learned potential proposes how the ions follow a strain or a field, and directions in which it slides are pinned. That can leave one cell's modulus a fifth too high. The moduli are Voigt's averages, an upper bound. Neighbours are counted within 1.32 times the cation's usual distance to its three nearest anions, and their means are over the cations. The mean bond length averages each kind of bond's median. The formation energy is from the elements' crystals and molecules, whose runs had their own cutoff and k-meshes, with no correction. The electrons' responses are plain r²SCAN's. The spectrum is of independent electrons on a finer mesh, with the empty bands raised by HSE06's shift. Tauc's line is fitted where α is 30,000 to 200,000 per cm, and no gap is given where it ends well below the cells' lowest transitions. The index is at 633 nm, from ε∞ in a finite field, with that spectrum's dispersion.", "check_against_measurements": {"summary": "Against measurements on dense films and bulk glasses of oxides and oxynitrides, this method's mean error, and its root-mean-square error in a change, were: density 1% low and 5% (45 cases); Young's modulus 18% low and 21% (29 cases); index 1% high and 3% (34 cases); dielectric constant κ 3% low and 37% (76 cases); Tauc gap 13% low and 23% (31 cases, and 1 with no value). Over amorphous materials of all sorts, they were 1% high and 2% for 50 bond lengths, and 1% high and 13% for 53 coordination numbers. No formation energy or thermal conductivity was compared.", "properties": {"density": {"bar": "met", "least_change_taken_as_resolved": "12%"}, "Young's modulus": {"bar": "missed, with an error in a change of 21% (23% among films), against a bar of 11% and 64% for predicting no change", "least_change_taken_as_resolved": "26%"}, "refractive index": {"bar": "missed, with an error in a change of 4.1% among films, against a bar of 3.5% and 19% for predicting no change", "least_change_taken_as_resolved": "7%"}, "dielectric constant κ": {"bar": "missed, with an error in a change of 37% (45% among films), against a bar of 15% and 90% for predicting no change", "least_change_taken_as_resolved": "57%"}, "Tauc gap": {"bar": "missed, with an error in a change of 23%, against a bar of 9% and 39% for predicting no change", "least_change_taken_as_resolved": "26%"}, "mean bond length": {"bar": "missed, with an error in a change of 2.7% among films, against a bar of 2% and 22% for predicting no change", "least_change_taken_as_resolved": "4%"}, "mean coordination number": {"bar": "missed, with an error in a change of 13% (15% among films), against a bar of 10% and 69% for predicting no change", "least_change_taken_as_resolved": "17%"}}}, "atoms_in_the_cell": {"B": 24, "O": 64, "Si": 14}, "density_g_per_cm3": 2.012, "youngs_modulus_gpa": 38.112, "mean_coordination": 3.342, "mean_bond_length_angstrom": 1.478, "formation_energy_ev_per_atom": -2.681, "static_dielectric_constant": 3.512, "refractive_index": 1.465, "tauc_gap_ev": 8.258, "bulk_modulus_gpa": 16.248, "shear_modulus_gpa": 17.182, "electronic_dielectric_constant": 2.125, "hse06_gap_between_levels_at_gamma_ev": 7.546, "failures": [], "structure_from_the_learned_potential": {"cubic_cell_side_angstrom": 11.132, "positions_angstrom": {"B": [[1.723, 5.637, 1.663], [5.598, 4.224, 0.84], [1.696, 9.636, 6.801], [0.2, 7.871, 0.072], [4.743, 8.862, 6.399], [7.528, 7.547, 10.164], [9.436, 9.088, 4.175], [0.067, 0.462, 1.562], [9.767, 8.784, 9.602], [10.5, 6.055, 7.586], [4.044, 0.88, 9.668], [3.306, 6.704, 3.314], [8.512, 7.242, 2.682], [10.083, 2.515, 0.771], [7.903, 2.674, 3.059], [7.591, 1.361, 9.536], [8.486, 10.376, 8.353], [0.16, 3.927, 8.515], [10.506, 6.251, 1.709], [6.912, 5.106, 10.006], [7.716, 2.317, 0.64], [3.738, 5.577, 9.154], [2.615, 8.06, 5.22], [1.313, 9.509, 1.399]], "O": [[5.553, 3.247, 7.049], [2.342, 9.954, 2.191], [9.153, 8.419, 3.033], [3.34, 1.82, 6.472], [10.107, 3.756, 5.044], [9.277, 6.171, 2.313], [7.97, 3.885, 6.471], [9.301, 6.785, 7.598], [2.378, 7.259, 4.143], [9.624, 9.644, 8.557], [8.129, 0.14, 9.312], [0.221, 10.304, 1.133], [2.339, 2.472, 0.261], [0.515, 5.8, 2.3], [7.743, 10.142, 7.248], [9.627, 10.44, 4.132], [7.543, 2.299, 8.547], [4.542, 6.195, 9.98], [10.55, 6.843, 0.475], [4.272, 0.839, 11.004], [0.813, 3.389, 9.57], [9.681, 1.309, 5.916], [5.735, 9.461, 5.68], [7.739, 3.814, 3.799], [0.906, 0.987, 2.505], [2.902, 5.918, 2.268], [1.612, 8.888, 5.653], [4.681, 9.1, 7.749], [8.794, 1.708, 3.449], [10.943, 5.253, 8.57], [7.155, 7.26, 2.671], [1.824, 5.079, 0.399], [7.353, 0.307, 5.054], [8.65, 5.989, 5.057], [7.478, 6.225, 10.543], [7.194, 2.458, 1.902], [11.032, 8.532, 10.055], [3.015, 4.967, 8.386], [3.4, 11.002, 9.029], [8.885, 3.009, 0.373], [2.615, 0.253, 4.451], [6.275, 4.169, 10.775], [11.045, 6.226, 6.316], [7.133, 1.565, 10.82], [4.655, 6.901, 3.441], [1.53, 10.992, 6.769], [4.654, 3.29, 1.09], [6.988, 4.886, 8.66], [2.063, 9.026, 7.978], [5.11, 7.623, 1.007], [10.881, 3.097, 7.511], [5.832, 5.192, 1.749], [9.574, 8.443, 5.382], [5.6, 0.615, 6.993], [3.845, 8.051, 5.798], [3.531, 1.255, 2.294], [8.67, 8.249, 10.216], [11.108, 3.385, 0.911], [4.442, 1.952, 8.936], [1.287, 8.259, 0.854], [10.2, 1.17, 0.973], [0.998, 2.103, 5.423], [6.331, 8.182, 9.898], [3.701, 8.636, 10.116]], "Si": [[10.703, 2.586, 5.995], [3.431, 9.43, 8.737], [5.708, 6.714, 2.22], [6.592, 10.711, 6.275], [8.886, 0.643, 4.663], [3.753, 1.995, 0.88], [2.356, 0.319, 2.869], [6.997, 3.578, 7.711], [9.59, 6.956, 5.964], [4.69, 1.911, 7.328], [2.121, 1.016, 5.79], [1.261, 3.623, 11.096], [4.93, 7.698, 10.556], [8.605, 4.358, 5.068]]}}, "structure_relaxed_by_dft": {"cubic_cell_side_angstrom": 11.143, "positions_angstrom": {"B": [[1.695, 5.634, 1.656], [5.622, 4.229, 0.88], [1.676, 9.667, 6.821], [0.197, 7.852, 0.05], [4.727, 8.896, 6.387], [7.554, 7.562, 10.163], [9.443, 9.105, 4.154], [0.031, 0.417, 1.577], [9.805, 8.79, 9.568], [10.492, 6.082, 7.596], [4.077, 0.868, 9.684], [3.263, 6.732, 3.312], [8.498, 7.23, 2.696], [10.111, 2.49, 0.786], [7.896, 2.705, 3.047], [7.652, 1.381, 9.524], [8.538, 10.396, 8.342], [0.1, 3.921, 8.527], [10.482, 6.235, 1.682], [6.96, 5.11, 10.048], [7.734, 2.359, 0.618], [3.749, 5.484, 9.313], [2.556, 8.118, 5.196], [1.298, 9.486, 1.407]], "O": [[5.59, 3.254, 7.061], [2.331, 9.953, 2.189], [9.166, 8.396, 3.035], [3.39, 1.81, 6.459], [10.125, 3.764, 5.027], [9.245, 6.163, 2.276], [8.004, 3.936, 6.483], [9.283, 6.813, 7.594], [2.324, 7.306, 4.124], [9.686, 9.664, 8.531], [8.203, 0.166, 9.292], [0.189, 10.266, 1.154], [2.38, 2.485, 0.185], [0.477, 5.786, 2.282], [7.763, 10.134, 7.262], [9.632, 10.459, 4.08], [7.607, 2.316, 8.528], [4.564, 6.174, 10.061], [10.541, 6.834, 0.448], [4.306, 0.838, 11.023], [0.725, 3.378, 9.595], [9.714, 1.31, 5.872], [5.745, 9.488, 5.694], [7.744, 3.832, 3.812], [0.87, 0.948, 2.524], [2.87, 5.948, 2.257], [1.545, 8.916, 5.674], [4.666, 9.076, 7.747], [8.769, 1.714, 3.421], [10.916, 5.255, 8.565], [7.14, 7.249, 2.748], [1.804, 5.07, 0.393], [7.381, 0.304, 5.066], [8.694, 6.014, 5.041], [7.53, 6.242, 10.552], [7.195, 2.525, 1.875], [11.066, 8.509, 10.031], [3.028, 4.804, 8.605], [3.44, 10.99, 9.052], [8.929, 3.019, 0.378], [2.602, 0.257, 4.451], [6.336, 4.18, 10.84], [11.064, 6.287, 6.334], [7.178, 1.592, 10.801], [4.614, 6.921, 3.461], [1.553, 11.03, 6.788], [4.672, 3.288, 1.104], [7.008, 4.885, 8.697], [2.054, 9.049, 7.994], [5.132, 7.646, 1.034], [10.848, 3.099, 7.509], [5.813, 5.209, 1.787], [9.572, 8.486, 5.38], [5.645, 0.618, 7.023], [3.801, 8.159, 5.741], [3.487, 1.268, 2.274], [8.684, 8.288, 10.169], [0.021, 3.322, 0.948], [4.468, 1.941, 8.943], [1.279, 8.239, 0.849], [10.186, 1.137, 0.983], [1.027, 2.139, 5.454], [6.335, 8.171, 9.92], [3.702, 8.609, 10.122]], "Si": [[10.719, 2.596, 5.986], [3.434, 9.422, 8.752], [5.695, 6.731, 2.261], [6.621, 10.722, 6.29], [8.898, 0.649, 4.629], [3.763, 2.004, 0.864], [2.339, 0.311, 2.868], [7.035, 3.598, 7.72], [9.601, 6.999, 5.964], [4.728, 1.915, 7.337], [2.142, 1.032, 5.797], [1.257, 3.608, 11.093], [4.939, 7.697, 10.595], [8.626, 4.382, 5.065]]}}, "run_times": ["melt and quench on the learned potential PET-MAD-S 1.6 (with VASP's single points, to correct its pressure), 6 runs (102 atoms): 6,067 to 10,368 s each on 4 vCPUs (AMD EPYC).", "r²SCAN+rVV10 relaxation in VASP, 6 runs (102 atoms): 245 to 566 s each on 16 vCPUs (AMD EPYC, Intel Xeon).", "r²SCAN response to a field in VASP, 4 runs (102 atoms): 798 to 1,749 s each on 16 vCPUs (AMD EPYC, Intel Xeon).", "r²SCAN response to a field in VASP (again, by damped steps, as the Born charges had missed their sum rule), 2 runs (102 atoms): 1,134 to 2,321 s each on 16 vCPUs (AMD EPYC).", "r²SCAN+rVV10 force constants in VASP, 4 runs (102 atoms): 240 to 731 s each on 16 vCPUs (AMD EPYC, Intel Xeon).", "r²SCAN+rVV10 elastic constants in VASP, 6 runs (102 atoms): 627 to 1,290 s each on 16 vCPUs (AMD EPYC, Intel Xeon).", "HSE06 levels in VASP, 4 runs (102 atoms): 131 to 182 s each on 16 vCPUs (Intel Xeon).", "r²SCAN optical spectrum in VASP, 4 runs (102 atoms): 382 to 547 s each on 16 vCPUs (AMD EPYC, Intel Xeon)."]}